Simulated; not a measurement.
{"formula": "MgHgTe2", "space_group": "I-42d", "property": "point defect", "of": {"defect": "Hg on Mg's site"}, "method": {"name": "r²SCAN+rVV10 supercell at one k-point, searched from several starting structures in PBEsol, corrected for its size, and set against HSE06's band edges", "program": "VASP 6.6.1, with our DFT code for the band edges and the permittivity, and pydefect 0.10.1 for the correction"}, "notes": ["Charges from +2 to −2 were calculated, in a supercell of 48 atoms whose images lie 12.1 Å apart. There, at one mean-value k-point, away from Γ, VASP relaxed 14 defect structures with PBEsol, and then, with r²SCAN+rVV10, the best at each charge that the defect held. A relaxation stops, often at its first step in the second functional, once it is predicted to gain under 4 meV more in the first or 8 meV in the second, and that gain is counted. One that runs out of steps may have up to 50 meV left. The size correction (after Kumagai and Oba) uses a static permittivity of 12.3 to 13.8 by axis.", "The remaining notes are on the crystal's structure and ground state.", "The gap in r²SCAN+rVV10 is typically 20 to 30% too narrow, by our tests.", "With spin–orbit coupling a gap in r²SCAN+rVV10 is usually too narrow, so it needn't be nearer the real one than the gap without."], "caution": "Some of these results are doubtful; see the notes after them.", "values": {"host_band_gap_eV": 1.63, "stable_charges": [0], "transition_levels": [], "formation_energy_with_fermi_level_at_valence_band_top_eV": {"+2": 0.13, "+1": 0.25, "0": -0.01, "-1": 2.37}, "formation_energy_with_fermi_level_in_mid_gap_eV": -0.01, "growth_for_these_energies": {"favours_the_defect": "most", "chemical_potentials_from_elements_at_0_K_eV": {"Hg": 0.0, "Mg": -1.74}, "in_equilibrium_with": ["the phases into which the crystal would decompose, in its place", "solid HgTe from the Materials Project", "solid MgTe from the Materials Project"]}}, "structure": {"cell": {"a": 6.464, "c": 13.029}, "sites": [["Mg", "4a", 0, 0, 0], ["Hg", "4b", 0, 0, 0.5], ["Te", "8d", 0.2431, 0.25, 0.125]], "relaxed_in": "r²SCAN+rVV10", "starting_structure": "a calculated one from the Alexandria database"}, "ground_state": {"method": "r²SCAN+rVV10", "program": "our DFT code", "energy_above_hull_meV_per_atom": 15, "magnetic_order": "none"}, "notes_on_the_results": {"notes": ["Aligned by the mean electrostatic potential, HSE06's valence-band top lies 0.24 eV below r²SCAN+rVV10's, and its conduction-band bottom 0.14 eV above r²SCAN+rVV10's, whose gap is 1.25 eV with the supercell's settings. These values leave out spin–orbit coupling, which narrows the ground state's gap by 0.24 eV. Unless it is said below, a deep level stays put while those edges move, so its depth changes by that edge's shift.", "The defect is neutral at every Fermi level, with no level in the gap. No positive state was found to be stable in the gap (though the crossing (+2/0) lies only 0.07 eV inside the valence band).", "At a charge of 0, it has 4 Te at 2.84 Å, where Mg had 4 Te at 2.78 Å.", "At a charge of +2 it or the atoms near it can rearrange, but the best such structure that was found misses being stable by 0.14 eV where it comes nearest: it has 4 Te at 2.69 to 3.10 Å, where Mg had 4 Te at 2.78 Å, and lies 0.9 Å off the site, and 2 Te atoms have moved 0.8 to 0.9 Å off their sites, and two Te have formed a bond of 2.85 Å.", "These energies put the crystal 15 meV per atom above its competing phases of other formulas, which is within the functional's error, so it is taken as level with them, which narrows the chemical potentials' range or fixes them.", "With the Fermi level at the valence-band top, the formation energy is 4.87 eV at a charge of −2. By these runs that charge is never stable, and in a larger cell the defect may not keep it.", "When neutral it costs about nothing, so it mixes freely with the host.", "At a charge of +1 and −1, where it isn't stable, the last carriers may be the band's own, which only so small a cell holds near the defect. An electron that might trap itself beside it wasn't sought. Only the nearest neighbours are listed, so longer bonds may be left out.", "Another form of this crystal is 3 meV per atom lower, so this one may be unstable to a distortion that this supercell can't hold."], "on_the_method": {"known_error": "This sort of defect wasn't checked systematically, but donors' levels deeper than 0.1 eV were 0.4 eV from measured ones on average, and anion vacancies' 0.6 eV; formation energies were 0.5 eV off for Schottky and Frenkel pairs, nearly all in halides, and a like calculation of neutral oxygen vacancies was 0.8 eV off."}}, "run_times": {"this_property": ["Our DFT code, r²SCAN single point, 2 runs (8 atoms): 9 s (32 k-points) and 13 s (147 k-points) on 4 vCPUs (AMD EPYC).", "Our DFT code, r²SCAN single point with band energies, 3 runs (8 atoms): from 9 s (32 k-points, bands at 3 k-points) to 14 s (75 k-points, bands at 4 k-points) on 4 vCPUs (AMD EPYC), summing to 36 s.", "Our DFT code, HSE06 single point (8 atoms, 75 k-points): 50 s on 16 vCPUs (AMD EPYC).", "Our DFT code, r²SCAN DFPT Γ-point phonons, permittivity and Born charges with their ground state (8 atoms, 75 k-points, further k-points of its own for the field's response): 32 s on 16 vCPUs (AMD EPYC).", "pydefect, finite-size charge corrections, 15 runs: 1 to 3 s each on 4 vCPUs (AMD EPYC), summing to 35 s.", "Its runs, timed or not, include those on the perfect crystal, and any on an element, but not those behind its hull of competing phases."]}}